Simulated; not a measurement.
{"formula": "TiNiRuPt", "space_group": "Pmmm", "property": "electric field gradients and quadrupole couplings", "method": {"name": "r²SCAN", "program": "our DFT code", "known_error": "These runs use our DFT code's usual PAW data, as the ground state did."}, "notes": ["The gradients are for atoms at rest. Vzz is the tensor's principal value of largest size. A coupling is the size of eQVzz/h, for the isotope's tabulated quadrupole moment Q (Stone, IAEA, INDC(NDS)-0833, 2021).", "Spin–orbit coupling is left out, which can move the gradients at and beside Pt. In our tests it moved some heavy elements' by next to nothing, and Bi's in Bi₂Se₃ by over half.", "We haven't compared a gradient at Pt with measurement, so the known error doesn't cover it.", "The gradients are those of the magnetic state, whose order, uneven filling of the orbitals or slight distortion can give a site a gradient or an asymmetry that the structure's symmetry forbids. Where it makes a site's atoms differ, the largest is given. An NQR line leaves out the hyperfine field of that order, which would split it."], "caution": "Some of these results are doubtful; see the notes after them.", "values": {"sites": {"Ti": {"Vzz_1e21_V_per_m2": -1.13, "asymmetry": 0.61, "isotope": "49Ti", "quadrupole_coupling_size_MHz": 6.75, "highest_NQR_line_MHz": 1.39}, "Ni": {"Vzz_1e21_V_per_m2": -1.0, "asymmetry": 0.1, "isotope": "61Ni", "quadrupole_coupling_size_MHz": 3.92, "highest_NQR_line_MHz": 1.96}, "Ru": {"Vzz_1e21_V_per_m2": -5.81, "asymmetry": 0.86, "isotope": "101Ru", "quadrupole_coupling_size_MHz": 64.6, "highest_NQR_line_MHz": 17.5}, "Pt": {"Vzz_1e21_V_per_m2": 11.9, "asymmetry": 0.31, "Vzz_axis": "along a"}}}, "structure": {"cell": {"a": 3.611, "b": 3.788, "c": 3.947}, "sites": [["Ti", "1a", 0, 0, 0], ["Ni", "1g", 0, 0.5, 0.5], ["Ru", "1f", 0.5, 0.5, 0], ["Pt", "1d", 0.5, 0, 0.5]], "relaxed_in": "r²SCAN", "starting_structure": "a calculated one from the Alexandria database"}, "ground_state": {"method": "r²SCAN", "program": "our DFT code", "energy_above_hull_meV_per_atom": 50, "magnetic_order": "ferromagnetic", "kind_of_order_is_decided_in_this_method": false}, "notes_on_the_results": {"notes": ["By Löwdin's projections in our DFT code, Pt's d orbitals hold 8.89 electrons, and dxy + dx²−y² − (dxz + dyz)/2 − dz² is −0.05, with z along the axis of Vzz. These counts move charge from anions to cations, so they compare only between sites with like neighbours, and to about 0.03 electron. A positive imbalance makes Vzz more positive, but uneven p orbitals, which aren't counted, often outweigh it.", "The gradient at Pt is what is left of large parts that cancel.", "The gradient at Ni is less sure than the known error says. In our repeats of gradients over 0.3 × 10²¹ V/m² that passed our other checks, our DFT code's and VASP's sizes differed by over a quarter at 17 of 48 sites of Ni, against 4% of the sites of most other elements.", "At Ti, Ni and Ru, a coarser mesh of k-points may change the gradient by up to a quarter, or by 0.04 × 10²¹ V/m² where it is small.", "Where the asymmetry is near 1, Vzz's sign and axis say little.", "The remaining notes are on the crystal's structure and ground state.", "The magnetic order is undecided, since the lowest states are too close to rank with confidence. DFT often gives a metal weak moments that the real one lacks, so this one's may not be real."]}, "run_times": {"this_property": ["Our DFT code, r²SCAN single point with electric field gradients (4 atoms, 18,480 k-points, spin-polarised): 7.0 min on 16 vCPUs (Intel Xeon).", "Our DFT code, r²SCAN single point with electric field gradients on a coarser k-mesh as a check (4 atoms, 7,200 k-points, spin-polarised): 71 s on 16 vCPUs (Intel Xeon).", "Our DFT code, r²SCAN single point (4 atoms, 4,004 k-points, spin-polarised): 29 s on 16 vCPUs (AMD EPYC).", "Together these used 2.3 vCPU-hours."]}}